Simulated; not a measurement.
{"formula": "VWMo", "space_group": "Cm", "property": "Bader charges", "method": {"name": "r²SCAN, with Bader's analysis of the density", "program": "our DFT code", "known_error": "In our tests on over 100 crystals, our DFT code's and VASP's mean charges of an element differed by 0.01 e in the median, and by about 0.3 e at most, in perchlorates, where our DFT code's match a calculation with all the electrons."}, "notes": ["A Bader charge is not an oxidation state: in a salt it's usually smaller, and in an alloy it also counts how the atoms share the space.", "Our own script averages the atoms' charges, and gives any maximum of the density on a bond between two like atoms of a non-metal or metalloid to those atoms.", "Electrons between the atoms, as in an electride, count as an atom's unless the density has a maximum there.", "The values leave out spin–orbit coupling."], "caution": "The crystal's structure or ground state is in some doubt; see the notes after the results.", "structure": {"cell": {"a": 9.299, "b": 4.372, "c": 5.363, "beta": 125.01}, "sites": [["V", "2a", 0, 0, 0], ["V", "2a", 0.3344, 0, 0.5052], ["W", "2a", 0.0028, 0, 0.5068], ["W", "2a", 0.668, 0, 0.0041], ["Mo", "2a", 0.3368, 0, 0.0063], ["Mo", "2a", 0.6695, 0, 0.5016]], "relaxed_in": "r²SCAN", "starting_structure": "a calculated one from the Alexandria database"}, "values": {"mean_charges_e": {"V": 0.74, "W": -0.5, "Mo": -0.25}, "mean_basin_volumes_Å3": {"V": 10.6, "W": 17.9, "Mo": 16.2}}, "ground_state": {"method": "r²SCAN", "program": "our DFT code", "energy_above_hull_meV_per_atom": 7, "magnetic_order": "none"}, "notes_on_the_results": {"notes": ["The remaining notes are on the crystal's structure and ground state.", "Another structure of this formula, one from OQMD in space group I4mm, lies 7 meV per atom below the crystal."]}, "run_times": {"this_property": ["Our DFT code, r²SCAN single point with Bader charges (6 atoms, 972 k-points): 81 s on 4 vCPUs (Intel Xeon)."]}}